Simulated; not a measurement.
{"formula": "RbOs2O6", "space_group": "Fd-3m", "property": "plasma frequency and Fermi velocity", "method": {"name": "r²SCAN", "program": "The DFT code and BoltzTraP2 26.3.1", "known_error": "In our tests on 28 metals, its plasma frequencies missed the measured ones by 13% in the median and were mostly too high, most of all in the magnets Fe and FeSn, at 1.7 and 2.6 times the measured."}, "notes": ["BoltzTraP2 interpolated the bands from 275 irreducible k-points. The sums over the Fermi surface are at 300 K, without spin–orbit coupling, averaged over magnetic domains. The plasma frequency is Drude's, unscreened. All electrons are taken to have one mean free path λ, which isn't calculated. Correlations that make electrons heavier are left out.", "These are the figures of the magnetic order that is given, and can change much with that order.", "The remaining notes are on the crystal's structure and ground state.", "Without a U, r²SCAN can turn an insulating oxide or halide with moments into a metal.", "The magnetic orders were compared without spin–orbit coupling, which is strong on Os, and can change which is lowest.", "r²SCAN can give a metal moments that are too large, or that the real one lacks, and can choose the wrong order."], "caution": "Some of these results are doubtful; see the notes after them.", "structure": {"origin_choice": 2, "cell": {"a": 10.113}, "sites": [["Rb", "8a", 0.125, 0.125, 0.125], ["Os", "16d", 0.5, 0.5, 0.5], ["O", "48f", 0.434, 0.125, 0.125]], "relaxed_in": "r²SCAN", "starting_structure": "a measured one from the Crystallography Open Database"}, "values": {"plasma_frequency_eV": 0.75, "rms_fermi_velocity_1e5_m_per_s": 1.28, "resistivity_times_mean_free_path_1e-16_ohm_m2": 122}, "ground_state": {"method": "r²SCAN", "program": "dft", "energy_above_hull_meV_per_atom": 0, "magnetic_order": "antiferromagnetic"}, "notes_on_the_results": {"notes": ["On their own k-mesh, these sums have 0.19 states per eV and atom at the Fermi level.", "In this method it has few carriers, whose number rests on a slight overlap of the bands, so these figures are only rough.", "The remaining notes are on the crystal's structure and ground state.", "In its magnetic order, a distortion shifts atoms by up to 0.08 Å, which is averaged out in the structure that is given.", "Spin–orbit coupling takes the ground state's density of states at the Fermi level from 0.25 to 0.33 per eV per atom."]}, "run_times": {"this_property": ["r²SCAN single point with band energies, 7 runs (36 atoms, 245 k-points, spin-polarised): from 45 s (bands at 24 k-points) to 5.1 min (bands at 320 k-points) on 16 vCPUs (AMD EPYC), summing to 23 min.", "BoltzTraP2, band interpolation and Boltzmann transport, 4 runs (36 atoms, 24 bands): from 3 s (24 irreducible k-points) to 5 s (275 irreducible k-points) on 4 vCPUs (AMD EPYC), summing to 15 s.", "Together these used 6.1 vCPU-hours."]}}